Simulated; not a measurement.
{"formula": "GaN", "space_group": "F-43m", "property": "relaxed structure and ground state", "method": {"name": "vdW-DF2", "program": "VASP 6.6.1", "in_general": "The crystal is relaxed with density functional theory in VASP, a plane-wave PAW code, using vdW-DF2, a nonlocal van der Waals functional, with spin. DFT starts from a learned potential's guess (PET-MAD or PET-OMat) where that lies near the starting structure, and from the starting structure too where the guess goes far. A few collinear magnetic orders are tried wherever a moment survives, and the relaxation keeps the starting symmetry unless such an order lowers it. All this is at 0 K, for perfectly ordered crystals, without zero-point energy, spin–orbit coupling or a Hubbard U. VASP gives the energies, forces and stresses, and our own optimiser moves the atoms and the cell, with the stress corrected for the finite cutoff."}, "values": {"volume_Å3_per_atom": 12.47, "density_g_per_cm3": 5.57, "formation_energy_eV_per_atom": -0.352, "band_gap_eV": 1.17, "least_direct_gap_eV": 1.17, "magnetic_order": "none"}, "structure": {"cell": {"a": 4.638}, "sites": [["Ga", "4a", 0, 0, 0], ["N", "4c", 0.25, 0.25, 0.25]], "relaxed_in": "vdW-DF2", "starting_structure": "a calculated one from the Open Quantum Materials Database", "before_relaxation": {"space_group": "F-43m", "cell": {"a": 4.516}, "sites": [["Ga", "4a", 0, 0, 0], ["N", "4c", 0.25, 0.25, 0.25]]}}, "notes_on_the_results": {"notes": ["Relaxed GaN: space group F-43m, 2 atoms in the primitive cell, 12.47 Å³ per atom, 5.57 g/cm³", "Neighbours: Ga has 4 N at 2.01 Å [GaN₄ tetrahedron]. N has 4 Ga at 2.01 Å. The shortest Ga–Ga distance is 3.28 Å.", "Formation energy: −0.352 eV per atom, from α-Ga (space group Cmce) and N₂ molecules.", "Magnetism: no moments survive from a start with parallel spins.", "Band gap (vdW-DF2): 1.17 eV, direct, at Γ."]}, "run_times": {"this_calculation": ["VASP, vdW-DF2 single point, 2 runs (2 atoms): 10 s (9×9×9 k-mesh) and 17 s (6×6×6 k-mesh, spin-polarised, light settings) on 16 vCPUs (AMD EPYC).", "The learned potential PET-OMat, finite-difference Hessian to precondition DFT's relaxation (2 atoms): 9 s on 4 vCPUs (AMD EPYC).", "VASP, vdW-DF2 relaxation (2 atoms, 6×6×6 k-mesh, 3 steps): 13 s on 16 vCPUs (Intel Xeon).", "VASP, vdW-DF2 single point with band energies (2 atoms, 7×7×7 k-mesh, bands at 85 k-points): 12 s on 16 vCPUs (Intel Xeon).", "Together these used 14 vCPU-minutes."]}}